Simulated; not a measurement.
{"formula": "SrMnPoO6", "space_group": "P312", "property": "magnetocrystalline anisotropy and orbital moments", "method": {"name": "r²SCAN with spin–orbit coupling, in the projected form, by second variation", "program": "dft", "known_error": "On insulators with first-row d³ or high-spin d⁵ ions in our tests, it missed the measured anisotropy by up to 0.35 meV per magnetic atom. On eight of those in the DFT code, second variation missed by up to 0.13 meV, which was half of that crystal's measured value, and gave the wrong sign for one with a tiny anisotropy. r²SCAN has no unique form for spins that can tilt. On 60 random magnets with small cells, in the DFT code but with older PAW data and coarser k-meshes, the spin–orbit part in its multicollinear form, which we trust less, differed from the projected form's by a median of 21%, and had the other sign for 6. In the projected form, second variation came within 10% of self-consistent runs for 56 of the 58 of those that had both."}, "notes": ["These values belong to the calculated collinear order, which may well not be the real one, and another order would have others.", "With so heavy an element, second variation can be a third off a self-consistent result.", "The anisotropy is for 0 K, and includes the dipolar energy. We haven't tested the orbital moments against measurements.", "The remaining notes are on the crystal's structure and ground state.", "Nearly all the compounds of Po from which the hull is built are copies of like elements' compounds, so a missing competing phase is likelier than usual.", "r²SCAN can choose the wrong magnetic order, or give one to a crystal that really has none."], "caution": "The crystal's structure or ground state is in some doubt; see the notes after the results.", "values": {"anisotropy_constant_MJ_per_m3": 0.2, "anisotropy_energy_meV_per_magnetic_atom": 0.16, "easy_axis": "c", "direction_is_clear_of_the_known_error": false, "orbital_moments_μB": {"spins along c": {"Mn": -0.017}, "spins along [120]": {"Mn": -0.018}}}, "structure": {"cell": {"a": 5.222, "c": 5.413}, "sites": [["Sr", "1a", 0, 0, 0], ["Mn", "1d", "1/3", "2/3", 0.5], ["Po", "1f", "2/3", "1/3", 0.5], ["O", "6l", 0.0213, 0.3877, 0.7038]], "relaxed_in": "r²SCAN", "starting_structure": "a guess, made by putting other elements into another crystal's structure, with its cell estimated from like compounds, by learned potentials and a fit to DFT's volumes"}, "ground_state": {"method": "r²SCAN", "program": "dft", "energy_above_hull_meV_per_atom": 35, "magnetic_order": "antiferromagnetic"}, "notes_on_the_results": {"notes": ["In the calculated order, spins are opposed in 2/3 of the Mn–Mn pairs at 5.22 Å and in all at 5.41 Å. The real crystal's pattern can be another.", "Spin–orbit coupling is added to the collinear state by second variation. In r²SCAN the spin moments within atomic spheres are Mn ±2.46 μB. Without spin–orbit coupling, and on a rough k-mesh, the gap is about 1.8 eV.", "The easiest direction comes out as c. Spins along [120] cost 0.156 meV per magnetic atom more, and along a, the hardest, 0.159. The barrier between the first two is K = 0.195 MJ/m³. In our tests on insulators semilocal functionals have missed by as much as this K, so which direction is easiest is in some doubt. The order has less symmetry than the crystal, and this is for the domain whose spins are reversed by the shortest step along [110] and kept by that along a.", "In meV per magnetic atom, the energy along [120] less that along c is made of +0.150 from spin–orbit coupling in second variation and +0.006 from the dipolar fields between the atoms (without a sample's shape). Half the change in each element's spin–orbit energy is Sr −0.002, Mn +0.068, Po +0.078, O +0.008. That splits what two elements cause together equally between them, and would add up to the first part if second order were exact.", "Orbital moments are means over a site's atoms, projected on orthogonalised (Löwdin) atomic orbitals, in second variation, and positive where parallel to the atom's spin.", "The dipolar part is summed over the spin density of the run without spin–orbit coupling. It leaves out each atom's field on itself, taking an atom to be all the points that lie nearest to it.", "In its projected form, r²SCAN sees the spin density only along the direction that is being tested, so a tilt of the spins away from that direction has no exchange field.", "The finest k-mesh has 288 points, with a smearing of 0.05 eV. The directions are compared by their free energies at that smearing. The PAW data and the cutoff, of 594 eV, are the defaults of the DFT code.", "The remaining notes are on the crystal's structure and ground state.", "A non-collinear magnetic order, of which none was calculated, is likely to be lower.", "Without a U, the gap in r²SCAN of a compound with moments on an open d shell can be several times too narrow."]}, "run_times": {"this_property": ["r²SCAN single point (18 atoms, 36 k-points, spin-polarised): 60 s on 4 vCPUs (Intel Xeon).", "NumPy and SciPy, dipolar sum over the spin density: 29 s on 4 vCPUs (Intel Xeon).", "r²SCAN single point with force-theorem magnetic anisotropy, continued from the converged state (18 atoms, 36 k-points, 288-point k-mesh for the non-self-consistent bands, spin-polarised): 8.4 min on 4 vCPUs (Intel Xeon).", "Together these used 40 vCPU-minutes."]}}